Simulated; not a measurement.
{"formula": "BaCrO4", "space_group": "Pnma", "property": "the elastic constants, and the bulk, shear and Young's moduli", "method": {"name": "small strains, starting from the crystal as relaxed in RPBE", "program": "our DFT code", "run_in": "RPBE", "as_run": ["Our DFT code strained the relaxed crystal, in RPBE."], "in_general": "The cell is strained slightly along each independent direction, its atoms are relaxed, and the elastic constants are read from the stresses, in the ground state's own method and magnetic order. The moduli are Hill's means for a dense polycrystal at 0 K. They say how a perfect crystal gives at first, and nothing of when it yields or breaks. Our DFT code, VASP or ABINIT gives the forces and stresses, and our own scripts fit the constants to them. Outside our DFT code they also relax the atoms, and they correct VASP's stress for its cutoff."}, "notes": ["Our DFT code strained the relaxed crystal, in RPBE."], "caution": "Some of these results are doubtful; see the notes after them.", "structure": {"cell": {"a": 9.234, "b": 5.894, "c": 7.564}, "sites": [["Ba", "4c", 0.1822, 0.25, 0.1557], ["Cr", "4c", 0.0563, 0.25, 0.687], ["O", "4c", 0.1805, 0.25, 0.5298], ["O", "4c", 0.3917, 0.25, 0.8966], ["O", "8d", 0.0774, 0.0188, 0.8128]], "relaxed_in": "RPBE", "starting_structure": "a calculated one from the Materials Project"}, "values": {"bulk_modulus_in_GPa": null, "shear_modulus_in_GPa": null, "Young's_modulus_in_GPa": null}, "notes_on_the_results": {"notes": ["Stiffness: a strain of about 1% moves atoms by up to 0.33 Å, too far for the stresses to be taken as linear in it, so there are no reliable elastic constants. The crystal is very soft along that motion, or unstable. Atoms of the site Ba move furthest, one of them roughly along [021], under the strain ε₃ = +1%, ε₆ = −1.5% (x along a and y in the plane of a and b).", "A linear fit to the stresses all the same gives, in GPa, C₁₁ = 61.3, C₁₂ = 26.0, C₁₃ = 26.2, C₂₂ = 44.1, C₂₃ = 14.8, C₃₃ = 7.1, C₄₄ = 4.8, C₅₅ = 18.8, C₆₆ = 7.0 (atoms relaxed under strains of about 1%, x along a and y in the plane of a and b). By those the crystal would be mechanically unstable. These numbers may be far off, and don't count as results."]}, "run_times": {"this_calculation": ["Our DFT code, RPBE relaxation in a fixed cell for the elastic constants, 6 runs (24 atoms, 54 k-points): from 21 s (6 steps) to 74 s (18 steps) on 16 vCPUs (AMD EPYC), summing to 4.5 min."]}}